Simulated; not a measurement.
{"formula": "Mn2RuGe", "space_group": "F-43m", "property": "magnetic moments under pressure", "method": {"name": "r²SCAN, from cells of slightly less and more volume with the shape and atoms relaxed, at 0 K", "program": "dft", "known_error": "In our tests of r²SCAN on three strongly magnetic metals, the net moment's fall with pressure was within 12% of the measured one in two of them, but three times too small in YFe₂, and in 29 crystals whose d ln m/d ln V was 1 or more, another meta-GGA found no magnetic order in half, and typically differed by a factor of two in the rest."}, "notes": ["r²SCAN can give V, Cr or Mn moments that are too large, or that the real metal lacks, and may then make it far too soft. In one test, on ten metals in which a third or more of the atoms were of those elements and had at least 1 μB, three bulk moduli were 24 to 43% below the measured ones, and the rest within 18%.", "The remaining notes are on the crystal's structure and ground state.", "r²SCAN can give a metal moments that are too large, or that the real one lacks, and can choose the wrong order.", "r²SCAN's large moments on Mn made several metals' volumes over 5% too large in our tests."], "caution": "Some of these results are doubtful; see the notes after them.", "structure": {"cell": {"a": 6.002}, "sites": [["Mn", "4a", 0, 0, 0], ["Mn", "4c", 0.25, 0.25, 0.25], ["Ru", "4b", 0.5, 0.5, 0.5], ["Ge", "4d", 0.75, 0.75, 0.75]], "relaxed_in": "r²SCAN", "starting_structure": "a calculated one from the Materials Project"}, "values": {"log_moment_slope_with_log_volume": 0.97, "hydrostatic_bulk_modulus_GPa": 148}, "ground_state": {"method": "r²SCAN", "program": "dft", "energy_above_hull_meV_per_atom": 35, "magnetic_order": "antiferromagnetic"}, "notes_on_the_results": {"notes": ["With 2% less and more volume (steps of 0.02 in ln V), and the shape and atoms relaxed, in the same magnetic order, the pressure changes by +3.08 and −2.84 GPa, which is a bulk modulus of 148 GPa.", "The integral of the spin density's size, which is 1.90 μB per atom, changes by −2.00% when squeezed and by +1.87% when stretched, so d ln m/d ln V is 0.97.", "In this method a strain lowers the structure's energy, so it is mechanically unstable, and these results are for it with its symmetry kept.", "The remaining notes are on the crystal's structure and ground state.", "In its magnetic order, a distortion strains the crystal by up to 0.6% and shifts atoms by up to 0.04 Å, which is averaged out in the structure that is given."]}, "run_times": {"this_property": ["r²SCAN relaxation in a fixed cell, 5 runs (8 atoms, 864 k-points, spin-polarised): from 27 s (3 steps) to 31 s (1 step) on 16 vCPUs (Intel Xeon), summing to 2.4 min."]}}